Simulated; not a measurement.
{"formula": "Y6Bi3Sb2Te", "space_group": "C2/m", "property": "relaxed structure and formation energy", "method": {"name": "r²SCAN+rVV10", "program": "our DFT code"}, "notes": ["A learned potential took the relaxation's first steps, and DFT finished it. No distortion of lower symmetry was looked for, except any that an order of spins or orbitals brings, so the crystal may be unstable against one.", "The values with spin–orbit coupling rest on a further run, with no atom moved. All the others leave it out. In our tests on six compounds, our DFT code and VASP differed by 0.01 eV per atom on average in the coupling's effect on the formation energy.", "The hull is built from a list of measured and predicted phases of these elements, in the same method. Most of those were relaxed by a learned potential and then loosely by DFT, which in a few left the potential's cell as it was.", "In our tests the cohesive energies of 22 transition metals missed by 0.4 eV per atom on average, and a compound carries its elements' errors in proportion.", "Without spin–orbit coupling, which lowers free atoms of Tl, Pb, Bi and Po, the cohesive energy is too high.", "The states at the Fermi level are averaged over about 0.1 eV.", "A label such as Y1 counts that element's sites, in the structure's order.", "The formation energy is relative to hcp Y (ferromagnetic in r²SCAN+rVV10, unlike the real metal; the moments lower that metal by about 40 meV per Y atom), rhombohedral Bi, rhombohedral Sb and trigonal Te.", "Our list of phases has no other structure of this formula, so none was compared."], "values": {"formation_energy_eV_per_atom": -1.323, "energy_above_hull_meV_per_atom": 5, "cohesive_energy_eV_per_atom": 4.81, "band_gap_eV": 0.0, "states_at_fermi_level_per_eV_per_atom": 0.19, "unenhanced_sommerfeld_coefficient_mJ_per_K2_per_mol_of_atoms": 0.45, "density_g_per_cm3": 7.0, "volume_Å3_per_atom": 30.26, "magnetic_order": "none", "formation_energy_with_spin_orbit_eV_per_atom": -1.313, "band_gap_with_spin_orbit_eV": 0.0, "states_at_fermi_level_with_spin_orbit_per_eV_per_atom": 0.21, "dimensions_of_bonding": 3, "is_polar": false, "nearest_neighbours_Å": {"Y–Sb": 3.07, "Y–Bi": 3.09, "Y–Te": 3.14}, "neighbours": {"Y1": "3 Sb (1 at 3.09 and 2 at 3.10 Å) and 3 Bi at 3.15 Å", "Y2": "2 Sb at 3.09 Å, 3 Bi (1 at 3.11 and 2 at 3.14 Å) and 1 Te at 3.16 Å", "Y3": "1 Sb at 3.07 Å, 3 Bi (2 at 3.09 and 1 at 3.12 Å) and 2 Te at 3.14 Å", "Bi1 and Bi2": "6 Y at 3.09 to 3.15 Å [octahedron]", "Sb": "6 Y (1 at 3.07, 3 at 3.09 and 2 at 3.10 Å) [octahedron]", "Te": "6 Y (4 at 3.14 and 2 at 3.16 Å) [TeY₆ octahedron]"}, "lowest_mixture_of_other_formulas": [{"formula": "Y6Bi5Te", "space_group": "C2/m", "share_of_atoms": 0.6, "formation_energy_eV_per_atom": -1.234, "structure_is_from": "Alexandria"}, {"formula": "Y6Sb5Te", "space_group": "C2/m", "share_of_atoms": 0.4, "formation_energy_eV_per_atom": -1.47, "structure_is_from": "Alexandria"}], "energy_above_that_mixture_meV_per_atom": 5}, "structure": {"cell": {"a": 19.205, "b": 4.409, "c": 8.81, "beta": 103.2}, "sites": [["Y", "4i", 0.1683, 0, 0.0804], ["Y", "4i", 0.1688, 0, 0.5884], ["Y", "4i", 0.4981, 0, 0.245], ["Bi", "2a", 0, 0, 0], ["Bi", "4i", 0.3352, 0, 0.6665], ["Sb", "4i", 0.3337, 0, 0.1678], ["Te", "2c", 0, 0, 0.5]], "relaxed_in": "r²SCAN+rVV10", "before_relaxation": {"source": "a calculated one from the Alexandria database", "space_group": "C2/m", "cell": {"a": 19.299, "b": 4.432, "c": 8.87, "beta": 103.21}, "sites": [["Y", "4i", 0.1684, 0, 0.0794], ["Y", "4i", 0.1682, 0, 0.5887], ["Y", "4i", 0.4979, 0, 0.2463], ["Bi", "2a", 0, 0, 0], ["Bi", "4i", 0.3349, 0, 0.6667], ["Sb", "4i", 0.3335, 0, 0.1677], ["Te", "2c", 0, 0, 0.5]]}}, "notes_on_the_results": {"notes": ["No lower state came from starting with parallel spins."], "on_the_method": {"known_error": "On compounds with a large volume per atom in our tests, it missed measured formation enthalpies by 0.06 eV per atom and volumes by 1.7% on average. Its competing phases and elements may have used any of our builds. Put on one zero, their energies agreed within 0.13 meV per atom in nine of ten, but about one magnetic run in fifty ended in another state."}}, "run_times": {"relaxation_and_ground_state": ["The learned potential PET-MAD, first guess at the structure, which DFT may not use (12 atoms): 11 s on 4 vCPUs (AMD EPYC).", "Our DFT code, r²SCAN+rVV10 single point (12 atoms, 24 k-points, spin-polarised): 18 s on 4 vCPUs (AMD EPYC).", "Our DFT code, r²SCAN+rVV10 single point, 4 runs (12 atoms): from 7 s (96 k-points, light settings) to 16 s (96 k-points, spin-polarised, light settings) on 16 vCPUs (AMD EPYC), summing to 51 s.", "Our DFT code, r²SCAN+rVV10 relaxation (12 atoms, 120 k-points, 5 steps): 17 s on 16 vCPUs (AMD EPYC).", "Our DFT code, r²SCAN+rVV10 single point with band energies (12 atoms, 144 k-points, bands at 204 k-points): 34 s on 16 vCPUs (AMD EPYC).", "Our DFT code, r²SCAN+rVV10 single point with density of states (12 atoms, 64 k-points, 512-point k-mesh for the density of states): 12 s on 16 vCPUs (AMD EPYC).", "Our DFT code, r²SCAN+rVV10+SOC single point with density of states (12 atoms, 64 k-points, 512-point k-mesh for the density of states): 50 s on 16 vCPUs (AMD EPYC).", "Together these used 46 vCPU-minutes."]}}